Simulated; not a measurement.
{"formula": "Zr3InN", "space_group": "C2/m", "property": "Bader charges", "method": {"name": "r²SCAN, with Bader's analysis of the density", "program": "our DFT code", "known_error": "In our tests on over 100 crystals, our DFT code's and VASP's mean charges of an element differed by 0.01 e in the median, and by about 0.3 e at most, in perchlorates, where our DFT code's match a calculation with all the electrons."}, "notes": ["Sites are numbered by element in the order of the structure's list, and are given only where an element's atoms differ by 0.05 e or more.", "A Bader charge is not an oxidation state: in a salt it's usually smaller, and in an alloy it also counts how the atoms share the space.", "Our own script averages the atoms' charges, and gives any maximum of the density on a bond between two like atoms of a non-metal or metalloid to those atoms.", "Electrons between the atoms, as in an electride, count as an atom's unless the density has a maximum there."], "structure": {"cell": {"a": 10.627, "b": 4.539, "c": 8.462, "beta": 113.84}, "sites": [["Zr", "4i", 0.1089, 0, 0.1916], ["Zr", "4i", 0.1368, 0, 0.6713], ["Zr", "4i", 0.3541, 0, 0.056], ["In", "4i", 0.3969, 0, 0.5763], ["N", "4i", 0.1211, 0, 0.9299]], "relaxed_in": "r²SCAN", "starting_structure": "a calculated one from the Alexandria database"}, "values": {"mean_charges_e": {"Zr": 1.07, "In": -1.21, "N": -1.99}, "charges_of_unlike_sites_e": {"Zr1": 1.24, "Zr2": 0.85, "Zr3": 1.11}, "mean_basin_volumes_Å3": {"Zr": 17.7, "In": 28.0, "N": 12.3}}, "ground_state": {"method": "r²SCAN", "program": "our DFT code", "energy_above_hull_meV_per_atom": 66, "magnetic_order": "none"}, "notes_on_the_results": {"notes": ["The remaining notes are on the crystal's structure and ground state.", "The crystal lies 66 meV per atom above another structure of this formula, one built by analogy with a form of Zr₃AlN, in space group Cmcm."]}, "run_times": {"this_property": ["Our DFT code, r²SCAN single point with Bader charges (10 atoms, 480 k-points): 20 s on 16 vCPUs (Intel Xeon)."]}}